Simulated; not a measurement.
{"formula": "CaMgSi2O6", "space_group": "C2/c", "property": "point defect", "of": {"defect": "N on O's site", "site": ["O", "8f", 0.1494, 0.0174, 0.0028]}, "method": {"name": "HSE06 supercell at one k-point, with the atoms held where r²SCAN left them after a search in PBEsol, and corrected for its size", "program": "VASP 6.6.1, with our DFT code for the band gap and the permittivities, and pydefect 0.10.1 for the correction", "known_error": "Only two deep acceptors' levels were checked, which were 0.06 and 0.13 eV deeper than measured."}, "notes": ["Only the nearest neighbours are listed, so longer bonds may be left out.", "The remaining notes are on the crystal's structure and ground state.", "The gap in r²SCAN is typically 20 to 30% too narrow, by our tests."], "caution": "Some of these results are doubtful; see the notes after them.", "structure": {"cell": {"a": 9.759, "b": 8.907, "c": 5.26, "beta": 105.98}, "sites": [["Ca", "4e", 0, 0.1993, 0.25], ["Mg", "4e", 0, 0.5913, 0.25], ["Si", "8f", 0.2136, 0.0935, 0.7691], ["O", "8f", 0.1157, 0.4123, 0.1425], ["O", "8f", 0.1382, 0.2505, 0.6798], ["O", "8f", 0.1494, 0.0174, 0.0028]], "relaxed_in": "r²SCAN", "starting_structure": "a measured one from the Crystallography Open Database"}, "values": {"host_band_gap_eV": 7.01, "stable_charges": [3, 2, 1, 0, -1], "transition_levels": [{"charges": "+3/+2", "above_valence_band_eV": 0.25, "below_conduction_band_eV": 6.76}, {"charges": "+2/+1", "above_valence_band_eV": 0.93, "below_conduction_band_eV": 6.08}, {"charges": "+1/0", "above_valence_band_eV": 1.33, "below_conduction_band_eV": 5.68}, {"charges": "0/-1", "above_valence_band_eV": 2.1, "below_conduction_band_eV": 4.91}]}, "ground_state": {"method": "r²SCAN", "program": "our DFT code", "energy_above_hull_meV_per_atom": 0, "magnetic_order": "none"}, "notes_on_the_results": {"notes": ["Charges from +3 to −1 were calculated, in a supercell of 80 atoms whose images lie 9.8 Å apart. There, at one mean-value k-point, away from Γ, VASP relaxed 18 defect structures with PBEsol, and then, with r²SCAN, the best at each charge that the defect held. A relaxation stops, often at its first step in the second functional, once it is predicted to gain under 4 meV more in the first or 8 meV in the second, and that gain is counted. One that runs out of steps may have up to 50 meV left. The size correction (after Kumagai and Oba) uses a static permittivity of 7.3 to 9.5 by axis. Of three sites it is on the one that is lowest at a charge of −1, by 1.34 and 1.39 eV in PBEsol. Its other charges were started only there, and on another site its levels may differ.", "VASP then ran HSE06 on five of the defect's structures and on the perfect cell, with the atoms held. Those are the states that were stable in r²SCAN or might become so, and the hybrid hasn't tested any other charge. The valence-band top is the perfect cell's highest level, moved by r²SCAN's step from its k-point to the true top, and the gap of 7.0 eV is HSE06's by our DFT code.", "As the Fermi level rises through the gap, the defect's charge goes from +3 to +2, then +1, then 0, then −1. (+3/+2) lies 0.25 eV above the valence-band top and 6.76 eV below the conduction-band bottom. (+2/+1) lies 0.93 eV above the valence-band top and 6.08 eV below the conduction-band bottom. (+1/0) lies 1.33 eV above the valence-band top and 5.68 eV below the conduction-band bottom. (0/−1) lies 2.10 eV above the valence-band top and 4.91 eV below the conduction-band bottom.", "Counting from the valence-band top, the study from r²SCAN's energies, in the same gap, has (+3/+2) at 0.41 eV; (+2/+1) at 0.79 eV; (+1/0) at 1.06 eV; (0/−1) at 2.22 eV.", "At a charge of −1, it has 2 Si at 1.67 Å and 2 Ca at 2.47 Å, where O had 2 Si at 1.68 Å and 1 Ca at 2.56 Å. At a charge of 0, with one unpaired electron and 74% of the atoms' spin on one N, it has 2 Si at 1.74 Å and 1 Ca at 2.59 Å, where O had 2 Si at 1.68 Å and 1 Ca at 2.74 Å. At a charge of +1, it has 1 O at 1.55 Å and 2 Si at 1.82 Å, where O had 2 Si at 1.68 Å, and lies 0.9 Å off the site. At a charge of +2, with one unpaired electron and 91% of the atoms' spin on one O and one N, it has 1 O at 1.32 Å and 2 Si at 1.73 to 1.79 Å, where O had 2 Si at 1.68 Å, and one Si atom has moved 1.3 Å off its site. At a charge of +3, it has 1 O at 1.24 Å and 2 Si at 1.82 Å, where O had 2 Si at 1.68 Å, and lies 0.5 Å off the site, and one O atom has moved 1.6 Å towards the defect's site.", "At a charge of +3, HSE06 leaves a force of 1.3 eV/Å, net of any in the perfect cell, on an atom, so that state might gain up to some tenths of an eV by relaxing.", "That near the valence-band top, and at so high a charge, (+3/+2) may not lie in the gap at all, given the error of the correction for the cell's size.", "In the study in r²SCAN, the last hole at a charge of +3 and +2 is bound hardly more deeply, if at all, than one that traps itself in the perfect crystal, which gains 0.91 eV with its self-interaction avoided. So it may belong or pass to the host, and those charges may not be stable. HSE06 often makes so wide a gap too narrow, by a few tenths of an eV or, in the widest, by over 2 eV, so levels may lie further from one edge or both than is given, and one just inside the true gap may be missed.", "The remaining notes are on the crystal's structure and ground state.", "Learned potentials relaxed some other structures of this formula and put them higher, and DFT didn't calculate them, so one may still be lower."]}, "run_times": {"this_property": ["Our DFT code, r²SCAN single point (20 atoms, 45 k-points): 6 s on 4 vCPUs (AMD EPYC).", "Our DFT code, HSE06 single point (20 atoms, 30 k-points): 35 s on 16 vCPUs (AMD EPYC).", "Our DFT code, r²SCAN single point with band energies (20 atoms, 90 k-points, bands at 4 k-points): 21 s on 4 vCPUs (AMD EPYC).", "Our DFT code, r²SCAN DFPT Γ-point phonons, permittivity and Born charges with their ground state (20 atoms, 45 k-points, further k-points of its own for the field's response): 82 s on 16 vCPUs (Intel Xeon).", "pydefect, finite-size charge corrections, 23 runs: 2 to 4 s each on 4 vCPUs (AMD EPYC), summing to 68 s.", "Its runs, timed or not, include those on the perfect crystal, and the semilocal search for the defect's structures."]}}